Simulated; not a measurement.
{"formula": "FeS2", "space_group": "Pnnm", "property": "point defect", "of": {"defect": "interstitial H"}, "method": {"name": "HSE06 supercell at one k-point, with the atoms held where r²SCAN left them after a search in PBEsol, and corrected for its size", "program": "VASP 6.6.1, with our DFT code for the band gap and the permittivities, our DFT code for the step to the valence-band top, and pydefect 0.10.1 for the correction", "known_error": "Hydrogen's levels were 0.09 eV from measured ones on average in eight semiconductors. Any check of this hybrid's levels against measurement, here or in the notes, used r²SCAN's step from the supercell's highest filled level to the valence-band top. None was repeated with the hybrid's own step, which is used here. That step is calculated in our DFT code, and is taken to be the same in VASP."}, "notes": ["Charges from +1 to −1 were calculated, in a supercell of 60 atoms whose images lie 9.7 Å apart. There, at one mean-value k-point, away from Γ, VASP relaxed eleven defect structures with PBEsol, and then, with r²SCAN, the best at each charge that the defect held. A relaxation stops, often at its first step in the second functional, once it is predicted to gain under 4 meV more in the first or 8 meV in the second, and that gain is counted. One that runs out of steps may have up to 50 meV left. The size correction (after Kumagai and Oba) uses a static permittivity of 16 to 20 by axis.", "Only the nearest neighbours are listed, so longer bonds may be left out.", "HSE06 may make the gap of a non-magnetic compound of Fe far too wide, as it does pyrite's by over 1 eV, so levels may lie nearer one edge or both than is given.", "The remaining notes are on the crystal's structure and ground state.", "The gap in r²SCAN is typically 20 to 30% too narrow, by our tests."], "caution": "Some of these results are doubtful; see the notes after them.", "values": {"host_band_gap_eV": 2.24, "stable_charges": [1, -1], "further_charges_may_be_stable": true, "transition_levels": [{"charges": "+1/-1", "above_valence_band_eV": 1.39, "below_conduction_band_eV": 0.84}]}, "structure": {"cell": {"a": 4.431, "b": 5.401, "c": 3.379}, "sites": [["Fe", "2a", 0, 0, 0], ["S", "4g", 0.201, 0.3778, 0]], "relaxed_in": "r²SCAN", "starting_structure": "a measured one from the Crystallography Open Database"}, "ground_state": {"method": "r²SCAN", "program": "our DFT code", "energy_above_hull_meV_per_atom": 0, "magnetic_order": "none"}, "notes_on_the_results": {"notes": ["VASP then ran HSE06 on three of the defect's structures and on the perfect cell, with the atoms held. Those are the states that were stable in r²SCAN or might become so, and the hybrid hasn't tested any other charge. The valence-band top is the perfect cell's highest level, moved by HSE06's own step from its k-point to the true top, and the gap of 2.2 eV is HSE06's by our DFT code. The step from the perfect cell's highest filled level to the valence-band top is 0.39 eV, by two HSE06 runs in our DFT code on r²SCAN's structures: the perfect supercell at its one k-point, and the crystal's own cell on a k-mesh. Having only one k-point shifts that level, usually downwards through the exact exchange, and counting the step from it cancels that error.", "As the Fermi level rises through the gap, the defect's charge goes from +1 to −1. (+1/−1) lies 1.39 eV above the valence-band top and 0.84 eV below the conduction-band bottom. It takes more than one electron at once, but there the charge 0 lies 0.07 eV higher, so near that a negative U isn't shown.", "Counting from the valence-band top, the study from r²SCAN's energies, in the same gap, has (+1/−1) at 1.38 eV.", "At a charge of +1, it has 1 Fe at 1.46 Å. At a charge of −1, it has 1 S at 1.38 Å.", "At a charge of −1, HSE06 leaves a force of 0.9 eV/Å, net of any in the perfect cell, on an atom, so that state might gain up to some tenths of an eV by relaxing."]}, "run_times": {"this_property": ["Our DFT code, r²SCAN single point (6 atoms, 120 k-points): 3 s on 4 vCPUs (Intel Xeon 6975P-C).", "Our DFT code, HSE06 single point with band energies (6 atoms, 250 k-points, bands at 10 k-points): 1.9 min on 16 vCPUs (Intel Xeon).", "Our DFT code, r²SCAN single point with band energies (6 atoms, 324 k-points, bands at 4 k-points): 12 s on 4 vCPUs (AMD EPYC 7R43).", "Our DFT code, r²SCAN DFPT Γ-point phonons, permittivity and Born charges with their ground state (6 atoms, 200 k-points, further k-points of its own for the field's response): 47 s on 4 vCPUs (Intel Xeon Platinum 8275CL).", "pydefect, finite-size charge corrections, 13 runs: 2 to 3 s each on 4 vCPUs (AMD EPYC), summing to 28 s.", "Our DFT code, HSE06 single point of the perfect supercell for the step to the valence-band top (60 atoms, 1 k-point): 30 s on 16 vCPUs (Intel Xeon).", "Our DFT code, HSE06 single point with band edges for the step to the valence-band top (6 atoms, 240 k-points): 13 s on 16 vCPUs (Intel Xeon).", "Its runs, timed or not, include those on the perfect crystal, and the semilocal search for the defect's structures."]}}